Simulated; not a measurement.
{"formula": "C4H5ON2Br", "space_group": "P-1", "property": "orbital make-up of the electronic states", "method": {"name": "r²SCAN+rVV10, with Löwdin's projections of the states", "program": "our DFT code", "known_error": "In our tests on 61 crystals, our DFT code and VASP agreed within 0.05 eV on a centre and 1 point on a share nine times in ten, but another choice of orbitals often changes a share by 10 to 60% of itself, and typically moves a centre by 0.1 eV, or by 0.3 for an early metal's d and 0.7 for a metal's p."}, "notes": ["Our DFT code projects the states on free atoms' orbitals, made orthogonal by Löwdin's method, and our own script averages over energy, so counts and shares are approximate.", "A shell's centre is the mean energy of the middle 80% of its filled states, over all its element's atoms, and its marks are the means around their 10% and 90% points. Its count includes its share of the bonds, so a formally empty shell has one too.", "What a shell has below the lowest energy that is counted, as in the 2s bands of N, O and F, is left out, so its count can be short.", "Energies are from the valence-band top, and states are counted down to −12 eV. A shell may have gaps between its marks, so its centre is a mean and needn't be a level. Weight in a distant band can pull a mark far out, and the centre too.", "The shares of the highest filled and the lowest empty state are means over any states that are degenerate with them. Those within 0.3 eV can differ, since a flatter band nearby can outweigh that state.", "The rest of the states lies in shells that aren't named, such as most elements' outer s, or in no orbital, as between the atoms.", "These states are calculated without spin–orbit coupling, which would split Br 4p.", "The remaining notes are on the crystal's structure and ground state.", "In a crystal of molecules, the gap in r²SCAN+rVV10 was typically 35 to 45% narrower than by G₀W₀ in our tests."], "structure": {"cell": {"a": 6.25, "b": 7.079, "c": 7.188, "alpha": 93.84, "beta": 99.32, "gamma": 116.56}, "sites": [["C", "2i", 0.0406, 0.1065, 0.2551], ["C", "2i", 0.1399, 0.0988, 0.7867], ["C", "2i", 0.2514, 0.0984, 0.3548], ["C", "2i", 0.3993, 0.1951, 0.8845], ["H", "2i", 0.4169, 0.1499, 1.0264], ["H", "2i", 0.3887, 0.7662, 0.5117], ["H", "2i", 0.4843, 0.3686, 0.8982], ["H", "2i", 0.5017, 0.1407, 0.8045], ["H", "2i", 0.5183, 0.4034, 0.3791], ["O", "2i", 0.0503, 0.2272, 0.7189], ["N", "2i", 0.201, 0.8979, 0.3695], ["N", "2i", 0.4724, 0.2663, 0.4338], ["Br", "2i", 0.014, 0.3511, 0.2064]], "relaxed_in": "r²SCAN+rVV10", "starting_structure": "a measured one from the Crystallography Open Database"}, "values": {"filled_shells": {"C 2p": {"electrons_per_atom": 2.5, "centre_eV": -5.36, "lower_mark_eV": -9.2, "upper_mark_eV": -1.4}, "H 1s": {"electrons_per_atom": 0.6, "centre_eV": -6.07, "lower_mark_eV": -9.3, "upper_mark_eV": -3.9}, "O 2p": {"electrons_per_atom": 4.0, "centre_eV": -5.66, "lower_mark_eV": -9.9, "upper_mark_eV": -2.3}, "N 2p": {"electrons_per_atom": 3.8, "centre_eV": -4.6, "lower_mark_eV": -9.7, "upper_mark_eV": -0.4}, "Br 4p": {"electrons_per_atom": 5.0, "centre_eV": -2.92, "lower_mark_eV": -6.2, "upper_mark_eV": -1.0}}, "shares_within_0.3_eV_of_the_valence_band_top_percent": {"N 2p": 49, "C 2p": 23, "O 2p": 13, "Br 4p": 12, "H 1s": 1, "the rest": 2}, "shares_within_0.3_eV_of_the_conduction_band_bottom_percent": {"C 2p": 54, "N 2p": 17, "O 2p": 11, "H 1s": 6, "Br 4p": 3, "the rest": 8}, "shares_of_the_highest_filled_state_percent": {"N 2p": 46, "C 2p": 22, "Br 4p": 15, "O 2p": 14, "H 1s": 1, "the rest": 2}, "shares_of_the_lowest_empty_state_percent": {"C 2p": 52, "N 2p": 17, "O 2p": 14, "H 1s": 9, "Br 4p": 2, "the rest": 6}}, "ground_state": {"method": "r²SCAN+rVV10", "program": "our DFT code", "energy_above_hull_meV_per_atom": 396, "magnetic_order": "none"}, "notes_on_the_results": {"notes": ["The remaining notes are on the crystal's structure and ground state.", "Its volume ends 8% smaller than in the measured structure from which it began. The calculation leaves out thermal and zero-point expansion."]}, "run_times": {"this_property": ["Our DFT code, r²SCAN+rVV10 single point with density of states (26 atoms, 80 k-points, 720-point k-mesh for the density of states): 47 s on 16 vCPUs (AMD EPYC)."]}}